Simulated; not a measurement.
{"formula": "B4C", "space_group": "Cm", "property": "relaxed structure and ground state", "method": {"name": "r²SCAN0", "program": "dft", "in_general": "The crystal is relaxed with density functional theory in a plane-wave PAW code, using r²SCAN0, a hybrid of r²SCAN with a quarter of exact exchange, with spin. DFT starts from a learned potential's guess (PET-MAD or PET-OMat) where that lies near the starting structure, and from the starting structure too where the guess goes far. A few collinear magnetic orders are tried wherever a moment survives, and the relaxation keeps the starting symmetry unless such an order lowers it. All this is at 0 K, for perfectly ordered crystals, without zero-point energy, spin–orbit coupling, a Hubbard U or long-range dispersion forces. Here r²SCAN relaxes each crystal first and searches its magnetic orders. r²SCAN0 then relaxes it again on a coarser k-mesh, and its energy is corrected to the usual mesh by the change that r²SCAN shows between the two. In HSE06, where we tested it, that leaves an error of about 2 meV per atom in an insulator, and up to 20 in a metal. Where both functionals give a crystal no moments and a gap of over 0.15 eV, and r²SCAN shows that the coarser mesh displaces its structure, that is corrected in the same way.", "caveats": ["Real boron carbide has mostly B₁₁C icosahedra and C–B–C chains, and is rhombohedral because the C takes different places in different icosahedra. In this ordered monoclinic model it always takes the same."]}, "structure": {"cell": {"a": 8.718, "b": 5.575, "c": 5.025, "beta": 118.8}, "sites": [["B", "2a", 0, 0, 0], ["B", "2a", 0.1853, 0, 0.6574], ["B", "2a", 0.3835, 0, 0.6315], ["B", "2a", 0.6939, 0, 0.8083], ["B", "4b", 0.0249, 0.1624, 0.3242], ["B", "4b", 0.1327, 0.2566, 0.1185], ["B", "4b", 0.2509, 0.2543, 0.5143], ["B", "4b", 0.3564, 0.1608, 0.304], ["C", "2a", 0.1964, 0, 0.9952], ["C", "2a", 0.5729, 0, 0.9236], ["C", "2a", 0.8177, 0, 0.7008]], "relaxed_in": "r²SCAN0", "starting_structure": "a calculated one from the Materials Project", "before_relaxation": {"space_group": "Cm", "cell": {"a": 8.755, "b": 5.594, "c": 5.046, "beta": 118.8}, "sites": [["B", "2a", 0, 0, 0], ["B", "2a", 0.1852, 0, 0.6566], ["B", "2a", 0.3833, 0, 0.631], ["B", "2a", 0.6939, 0, 0.8082], ["B", "4b", 0.0248, 0.1625, 0.3239], ["B", "4b", 0.1327, 0.2569, 0.1184], ["B", "4b", 0.2509, 0.2544, 0.5141], ["B", "4b", 0.3566, 0.161, 0.3039], ["C", "2a", 0.1964, 0, 0.9943], ["C", "2a", 0.5729, 0, 0.9228], ["C", "2a", 0.8176, 0, 0.7012]]}}, "values": {"volume_Å3_per_atom": 7.13, "density_g_per_cm3": 2.57, "formation_energy_eV_per_atom": -0.138, "band_gap_eV": 4.7, "least_direct_gap_eV": 4.98, "magnetic_order": "none"}, "notes_on_the_results": {"notes": ["Relaxed B₄C: space group Cm, 15 atoms in the primitive cell, 7.13 Å³ per atom, 2.57 g/cm³", "Neighbours: B1 and B6 have 2 C at 1.58 to 1.75 Å and 4 B at 1.74 to 1.79 Å. B2, B3 and B7 have 1 C at 1.60 to 1.65 Å and 5 B at 1.74 to 1.82 Å. B4 has 2 C at 1.42 and 1.43 Å (179° apart). B5 has 6 B at 1.73 to 1.82 Å. B8 has 5 B (1 at 1.73, 1 at 1.78 and 3 at 1.79 Å) and 1 C at 1.75 Å. C1 has 6 B (1 at 1.65, 1 at 1.72 and 4 at 1.75 Å). C2 and C3 have 4 B at 1.42 to 1.61 Å.", "Formation energy: −0.138 eV per atom, from α-rhombohedral B (space group R-3m) and graphite (space group P6_3/mmc).", "Magnetism: no moments.", "r²SCAN had relaxed the crystal to 7.22 Å³ per atom.", "Band gap (r²SCAN0): 4.70 eV, indirect, from the zone-boundary point k = (1, 0, 0) to the zone-boundary point k = (0.5, 0.5, 0). The least direct gap is 4.98 eV, at the zone-boundary point k = (1, 0, 0). On this structure r²SCAN's gap is 3.23 eV, from the zone-boundary point k = (1, 0, 0) to the zone-boundary point k = (0, 0, 0.5), and its least direct gap is 3.49 eV. Here k is in the reciprocal axes of the conventional cell."]}, "run_times": {"this_calculation": ["The learned potential PET-MAD, first guess at the structure, which DFT may not use (15 atoms): 10 s on 4 vCPUs (AMD EPYC).", "r²SCAN single point, 2 runs (15 atoms): 3 s (3×3×3 k-mesh) and 24 s (80 k-points, spin-polarised) on 4 vCPUs (Intel Xeon).", "r²SCAN single point, 2 runs (15 atoms, 392 k-points): 4 to 22 s each on 16 vCPUs.", "r²SCAN relaxation (15 atoms, 80 k-points, 6 steps): 49 s on 4 vCPUs (Intel Xeon).", "r²SCAN0 relaxation (15 atoms, 3×3×3 k-mesh, 5 steps): 79 s on 16 vCPUs (AMD EPYC).", "r²SCAN single point with band energies (15 atoms, 80 k-points, bands at 151 k-points): 11 s on 16 vCPUs (Intel Xeon).", "r²SCAN single point with band energies (15 atoms, 80 k-points, bands at 22 k-points): 8 s on 4 vCPUs (Intel Xeon).", "r²SCAN0 single point with band energies (15 atoms, 60 k-points, bands at 4 k-points): 16 s on 16 vCPUs (Intel Xeon).", "Together these used 41 vCPU-minutes."]}}